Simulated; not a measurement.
{"formula": "HfZrO4", "space_group": "I4_1/a", "property": "phonon spectrum", "method": {"name": "harmonic phonons by finite displacements in r²SCAN", "program": "The DFT code for the forces and phonopy 4.13 for the interpolation, with our own scripts for the force constants and sums", "known_error": "In our tests of r²SCAN on insulators without moments, the highest optical frequency at Γ, without any longitudinal shift, was typically 1.3% from the measured one (91 crystals) and the entropy at 298 K 1.2% (62), with nine in ten within about 6 and 4%, but one soft polar mode was 30% too low."}, "notes": ["The force constants are from frozen waves at 4 distinct wavevectors, on a superlattice that is at least 10 Å across.", "The LO–TO splitting is from Born charges and ε∞ found by perturbation theory with r²SCAN.", "The optical frequencies at Γ are without the shift of the longitudinal modes.", "The sums over the modes are given whether or not the crystal survives to each temperature, and leave out anharmonicity and thermal expansion.", "An instability between the calculated wavevectors could be missed, as could a weak one to a uniform strain.", "The Debye temperature is that of a Debye spectrum with the same mean frequency, and can lie far from the usual one, which rests on the sound waves.", "The dispersion's lines are in the reciprocal axes of the conventional cell, and run from Γ up to the wave that doubles the primitive cell. A point with * is interpolated, which is least sure for the lowest branches, and can make a real mode imaginary. At ζ = 0 the longitudinal modes have their shift for that direction.", "Wavevectors q are in the reciprocal axes of the conventional cell.", "The values leave out spin–orbit coupling.", "The remaining notes are on the crystal's structure and ground state.", "The gap in r²SCAN is typically 20 to 30% too narrow, by our tests."], "structure": {"origin_choice": 2, "cell": {"a": 5.076, "c": 10.43}, "sites": [["Hf", "4a", 0, 0.25, 0.125], ["Zr", "4b", 0, 0.25, 0.625], ["O", "16f", 0.2486, -0.0012, 0.7768]], "relaxed_in": "r²SCAN", "starting_structure": "a calculated one from the Materials Project"}, "values": {"has_imaginary_modes": false, "highest_frequency_cm-1": 735, "optical_frequencies_at_gamma_cm-1": [75, 77, 81, 81, 112, 112, 147, 147, 219, 219, 224, 224, 261, 292, 303, 307, 328, 444, 444, 452, 452, 476, 476, 477, 477, 599, 614, 615, 654, 660, 660, 712, 712], "highest_longitudinal_frequency_at_gamma_cm-1": 735, "frequencies_at_zone_boundary_cm-1": {"q = (0, 0, 1)": [34, 34, 68, 68, 84, 84, 116, 116, 170, 170, 174, 174, 195, 195, 196, 196, 275, 275, 406, 406, 409, 409, 480, 480, 495, 495, 552, 552, 595, 595, 646, 646, 660, 660, 723, 723], "q = (1/2, 0, 1/2)": [64, 75, 84, 104, 144, 147, 150, 159, 187, 188, 203, 218, 224, 228, 240, 253, 325, 337, 367, 377, 380, 389, 422, 428, 510, 521, 554, 554, 576, 577, 618, 620, 705, 709, 713, 724], "q = (1/2, 1/2, 0)": [90, 90, 94, 94, 117, 117, 151, 151, 222, 222, 242, 242, 283, 283, 324, 324, 332, 332, 343, 343, 387, 387, 454, 454, 525, 525, 568, 568, 574, 574, 578, 578, 686, 686, 701, 701]}, "dispersion_cm-1": {"(ζ, 0, 0)": {"ζ = 0": [0, 0, 0, 75, 77, 81, 112, 112, 147, 147, 208, 219, 224, 224, 236, 261, 292, 303, 307, 328, 444, 444, 452, 476, 476, 476, 477, 599, 614, 615, 654, 660, 660, 712, 712, 735], "ζ = 1/2*": [69, 69, 83, 88, 133, 151, 157, 170, 182, 196, 204, 216, 221, 222, 233, 253, 311, 332, 358, 362, 377, 409, 468, 469, 488, 488, 527, 567, 577, 597, 598, 631, 704, 704, 714, 729], "ζ = 1": [34, 34, 68, 68, 84, 84, 116, 116, 170, 170, 174, 174, 195, 195, 196, 196, 275, 275, 406, 406, 409, 409, 480, 480, 495, 495, 552, 552, 595, 595, 646, 646, 660, 660, 723, 723]}, "(ζ, ζ, 0)": {"ζ = 0": [0, 0, 0, 75, 77, 81, 112, 112, 147, 147, 208, 219, 224, 224, 236, 261, 292, 303, 307, 328, 444, 444, 452, 476, 476, 476, 477, 599, 614, 615, 654, 660, 660, 712, 712, 735], "ζ = 1/4*": [59, 64, 106, 108, 119, 127, 142, 167, 189, 192, 219, 224, 240, 254, 266, 269, 301, 306, 319, 320, 418, 437, 456, 457, 490, 501, 503, 577, 589, 598, 600, 642, 705, 706, 707, 718], "ζ = 1/2": [90, 90, 94, 94, 117, 117, 151, 151, 222, 222, 242, 242, 283, 283, 324, 324, 332, 332, 343, 343, 387, 387, 454, 454, 525, 525, 568, 568, 574, 574, 578, 578, 686, 686, 701, 701]}, "(0, 0, ζ)": {"ζ = 0": [0, 0, 0, 75, 78, 81, 81, 112, 112, 147, 147, 219, 219, 224, 224, 261, 294, 303, 307, 444, 444, 452, 452, 476, 476, 477, 477, 599, 614, 615, 636, 654, 660, 660, 712, 712], "ζ = 1/2*": [17, 17, 73, 77, 77, 81, 109, 115, 115, 154, 164, 189, 189, 221, 221, 246, 284, 292, 379, 418, 418, 423, 423, 472, 472, 532, 532, 573, 603, 606, 639, 653, 661, 661, 717, 720], "ζ = 1": [34, 34, 68, 68, 84, 84, 116, 116, 170, 170, 174, 174, 195, 195, 196, 196, 275, 275, 406, 406, 409, 409, 480, 480, 495, 495, 552, 552, 595, 595, 646, 646, 660, 660, 723, 723]}}, "density_of_states": {"bin_width_cm-1": 40, "percent_of_modes": [0, 3, 10, 8, 6, 10, 6, 6, 4, 4, 7, 4, 3, 6, 7, 5, 1, 9, 1]}, "mean_frequency_cm-1": 363, "mean_frequency_by_element_cm-1": {"Hf": 146, "Zr": 217, "O": 453}, "debye_temperature_of_the_mean_frequency_K": 696, "widest_gap_cm-1": 0, "zero_point_energy_meV_per_atom": 67.5, "vibrational_free_energy_meV_per_atom": {"50 K": 67, "100 K": 66, "200 K": 56, "298 K": 39, "600 K": -47, "1000 K": -218}, "vibrational_entropy_J_per_K_mol_atoms": {"50 K": 1.5, "100 K": 5.1, "200 K": 12.9, "298 K": 19.7, "600 K": 34.6, "1000 K": 46.7}, "isochoric_heat_capacity_J_per_K_mol_atoms": {"50 K": 3.1, "100 K": 7.9, "200 K": 14.9, "298 K": 18.9, "600 K": 23.0, "1000 K": 24.2}, "isochoric_specific_heat_at_298_K_J_per_g_K": 0.339, "mean_on_site_force_constant_N_per_m": {"Hf": 335, "Zr": 327, "O": 224}, "rms_displacement_along_one_axis_at_298_K_Å": {"Hf": 0.067, "Zr": 0.066, "O": 0.084}, "rms_displacement_along_one_axis_at_0_K_Å": {"Hf": 0.029, "Zr": 0.034, "O": 0.055}, "rms_displacement_by_axis_at_298_K_Å": {"Hf": {"c": 0.069, "perpendicular to c": 0.067}, "Zr": {"c": 0.065, "perpendicular to c": 0.067}, "O": {"c": 0.073, "perpendicular to c": 0.088}}}, "ground_state": {"method": "r²SCAN", "program": "dft", "energy_above_hull_meV_per_atom": 38, "magnetic_order": "none"}, "notes_on_the_results": {"notes": ["The zone's boundary is listed only where a wave doubles the cell. The softest mode there has 63% of its kinetic energy on Hf and 28% on Zr, and moves the atoms mostly perpendicular to c.", "The spectrum has no gap wider than 6 cm⁻¹."]}, "run_times": {"this_property": ["r²SCAN single point, 11 runs (12 atoms, 128 k-points): 11 to 36 s each on 4 vCPUs (AMD EPYC), summing to 5.1 min.", "r²SCAN single point, 32 runs (24 atoms, 64 k-points): 14 to 45 s each on 16 vCPUs (AMD EPYC), summing to 12 min.", "r²SCAN DFPT permittivity and Born charges with their ground state (12 atoms, 75 k-points, further k-points of its own for the field's response): 10 s on 16 vCPUs (AMD EPYC).", "phonopy, phonon spectrum and thermal properties from given force constants (12 atoms): 5 s on 4 vCPUs (AMD EPYC).", "phonopy, phonon density of states from given force constants (12 atoms): 3 s on 4 vCPUs (AMD EPYC).", "phonopy, phonon dispersion from given force constants (12 atoms): 2 s on 4 vCPUs (AMD EPYC).", "Together these used 3.6 vCPU-hours."]}}